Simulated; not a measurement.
{"title": "Selective deposition: binding and first reactions of NiCp₂ [bis(cyclopentadienyl)nickel] on Si(100)-(2×1), with one H on each dimer atom", "notation": "A star marks what is bound to the surface. Cp is cyclopentadienyl.", "series": [{"series": "Selective deposition: NiCp₂ [bis(cyclopentadienyl)nickel] on each surface", "what_changes": "the surface"}, {"series": "Selective deposition: each precursor on Si(100)-(2×1), with one H on each dimer atom", "what_changes": "the precursor"}], "method": {"slab": "The slab was cut from the bulk crystal, with 7 atomic layers and an H-capped back. The lowest 2 layers and their H are held. For this record DFT relaxed all but the 32 held atoms of the slab's 80 (Si₅₆H₂₄), in a periodic cell of 10.87 by 10.87 Å at 90° (1.18 nm²) that is 30 Å high.", "dft": "Plane-wave PAW DFT, with a cutoff of 510 eV (around which the plane waves fade out), a 2×2 mesh of k-points shifted from Γ by 0.5 and 0.5 of a step, Gaussian smearing of 0.01 eV and a dipole correction. Each gas is one molecule in a box, at the same cutoff. Structures were converged on r²SCAN+rVV10's own forces, to 0.03 eV/Å unless a doubt says otherwise, by our optimiser, in which a learned potential only chooses the next point. Each energy is then a single point with a search for lower electronic states, magnetic ones included. The values in HSE06-D3(BJ), optB88-vdW and rev-vdW-DF2 are such single points on r²SCAN+rVV10's structures, and not those methods' own minima or saddles. ωB97M-V was run only where r²SCAN+rVV10 gives the slab a gap of over 1.2 eV in all the states concerned.", "search_for_poses": "Poses of the whole molecule were proposed by the learned potential PET-MAD-S 1.6.0 and another learned potential, from 240 starts and by brief heating. DFT relaxed 6 of the lowest. The bound state is the lowest that stayed whole, of those and of the reactions' own starts, and a lower one may exist.", "search_for_reactions": "The sorts of reaction were chosen by rule, from the molecule's groups and the face's sites. Each was searched with the potential PET-MAD (PET-MAD-S 1.6, learned from r²SCAN without spin), with D3(BJ) added, from many docked starts at a few sites of each kind and from the lowest poses, by climbing from half-made bonds and by driving them. A second search with a learned potential proposed further paths. DFT followed the likeliest paths of the likeliest sorts, going by their tops and by how firmly their products are held. A product is its own path's, and a lower one may lie at another site. A saddle has a negative curvature in DFT, and was followed down on both sides. No barrier was searched for between the gas, the bound state and a path's own start. A lower path, or another reaction altogether, may exist.", "warnings": "The optimiser's points go through the program's interface for dynamics, which can warn of a trajectory's energy whenever the search jumps to an unrelated structure. A real change of electronic state at a given structure shows against its single point, and is then listed as a doubt.", "states": "All of these are r²SCAN+rVV10's, unless a key names another method. An atom's number is its place in the cell, and a bonded neighbour is any atom within about 1.3 times the sum of the covalent radii, which at a saddle can be a mere contact. Energies count from the surface before the step, with any arriving gas far away. An imaginary wavenumber is from DFT's curvature along a direction that the optimiser's model gave, so its size is a lower limit. Bader's charges are left out where their basins were doubtful, and on a slab with covalent bonds between like atoms, where their signs can mislead. Löwdin's are on another scale, and are too positive by the electrons that their orbitals miss, as their mean shows. Atoms' moments are Hirshfeld's. A slab's gap and edges are those of the whole thin slab at its k-points, surface states and underside included, so they aren't the material's own. Those points omit Γ, so they can overstate even the slab's gap, and serve only to compare states. Where a molecule has no bound empty level, its LUMO is a state of its box. The dipole is the whole cell's, and is positive where its positive end is on top. Lists of vibrations hold the other atoms still, and so can give a smaller imaginary one. Positions are those of the molecule and the atoms that hold it, with the vacuum along +z."}, "known_errors": ["This method's transition states missed our check against measurements: r²SCAN+rVV10 put 18 of 19, mostly of small molecules on silicon and metals, lower against the gas than experiments do, and was off by 0.38 eV on average (76% of their mean size, or 3.7 decades in a rate at 250 °C), and rev-vdW-DF2 by 0.30 eV (59%). A second check judged r²SCAN+rVV10's mean errors by pass marks that we fixed beforehand. Its measurements are mostly of small molecules, and its desorptions mostly of weakly bound ones, near 200 K. The 55 free-energy barriers to desorption from metals were 22% off, mostly too high, which passes, but is no better than guessing one value for all (rev-vdW-DF2 was 30% off, mostly too low, and misses). Without Au and Ag r²SCAN+rVV10's error is 32%, which would miss. The 31 on bare oxides and graphite were 18% off, which passes (rev-vdW-DF2 was 29% off, and misses). The 20 prefactors of desorption were 1.5 decades off, mostly too high, which only just passes, but is no better than guessing one value for all. The 16 free-energy barriers to a first reaction on metals were 26% off, mostly too low, which misses (rev-vdW-DF2 was 26% off, mostly too low, and misses). The 14 free-energy barriers to a layer's decomposition on metals were 51% off, mostly too high, which misses, and is no better than guessing one value for all (rev-vdW-DF2 was 50% off, and misses). The worst was four times too high, in a perfect layer that left its fragments no free site, and 3 more layers gave no value. The 10 chances that a precursor reacts at a collision were 4.2 decades off, too high in 8, which misses, and is no better than guessing one value for all (rev-vdW-DF2 was 4.0 decades off, too high in 8, and misses). About half of those references are our estimates from the dose that saturates a face, whereas the calculation is for its best site. The 12 chances that H₂ or CH₄ reacts at a collision with a metal were 1.6 decades off, too high in 12, which passes (rev-vdW-DF2 was 1.0 decades off, too high in 10, and passes). The 43 full layers' densities were 27% off, which misses. On metals the outcome was right for 42 of 43 molecules that react on heating, and 18 of 27 that leave whole, which misses. Another 5 of its slowest cases hadn't ended. No rate was checked for a precursor of Mo, Ru or Hf, on a native oxide, or for any precursor on a layer.", "In r²SCAN+rVV10, 39 bound states moved by 0.02 eV on average (1% of the binding), and by 0.2 eV at most. The tops of 34 fastest reactions moved by 0.11 eV (11% of the barrier): four were lower by 0.1 to 0.5 eV, and three were higher, the worst by 0.8 and 1.2 eV. Once a slower reaction's top fell by 0.5 eV, which made it the fastest. Both searches share their potentials and their rules for sites, so they can miss the same path.", "Outside the rates, energies are electronic ones, extrapolated to no smearing, with no zero-point, thermal or entropy terms and no spin–orbit coupling. They hold for this slab and coverage, and the slab's size wasn't varied for this case.", "The face is one ideal slab, without steps, defects or impurities other than any that its description names, and it carries one such molecule in each cell.", "These are calculated steps on ideal slabs, and no forecast of whether or where a film grows, even where the methods agree. A rule that we built on such steps called 22 of 50 published cases of selective deposition rightly (44%), where always saying “no selectivity” gets 25.", "Our H-terminated Si(100) is taken to keep all its H, but a dimer's loss of H₂ costs only 2.2 eV on average in r²SCAN+rVV10. So a hot face has some bare dimers, whose reactions are left out, and can outweigh those that are given."], "doubts": ["This is the flat monohydride, whereas a wafer that was last cleaned in HF is rougher and richer in H."], "binding": {"value": {"quantity": "adsorption energy, which is negative where it binds. With its sign turned it's the barrier to desorption, if none lies in the way of adsorption", "eV": {"r²SCAN+rVV10": -0.49, "HSE06-D3(BJ)": -0.6, "optB88-vdW": -0.65, "rev-vdW-DF2": -0.48}, "agreement": "The slab's 4 methods with dispersion agree on the sign, and span 0.17 eV, or 35% of r²SCAN+rVV10's value."}, "relaxed_poses_above_the_lowest_in_r²SCAN+rVV10_eV": "0.00 (it reacted), 0.22 (it reacted), 0.33, 0.37, 0.68 (it reacted), 0.91. These are the relaxations' own energies, before any search for a lower magnetic state.", "held_by": "no bond or hydrogen bond, going by distances", "shortest_distances_Å": {"its Ni to the face's H": 3.28}, "states": {"the surface alone": {"bonded_neighbours_Å": {"H73": "Si49 1.49", "H78": "Si54 1.49"}, "loewdin_charges_e": {"H73": -0.04, "H78": -0.04, "mean of all atoms": 0.04}, "gap_eV": {"r²SCAN+rVV10": 1.69, "HSE06-D3(BJ)": 2.12}, "band_edges_from_the_vacuum_eV": {"r²SCAN+rVV10": {"highest_filled": -5.24, "lowest_empty": -3.56}, "HSE06-D3(BJ)": {"highest_filled": -5.49, "lowest_empty": -3.37}}, "dipole_e_Å": 0.04}, "the free molecule": {"bonded_neighbours_Å": {"Ni81": "10 C at 2.17 to 2.17"}, "loewdin_charges_e": {"Ni81": 1.14, "mean of all atoms": 0.04}, "moments_muB": {"molecule": 2.0, "Ni81": 1.23}, "homo_lumo_gap_eV": {"r²SCAN+rVV10": 1.9, "HSE06-D3(BJ)": 3.51}}, "the bound molecule": {"bonded_neighbours_Å": {"H73": "Si49 1.49", "H78": "Si54 1.49", "Ni81": "10 C at 2.16 to 2.17"}, "loewdin_charges_e": {"H73": -0.06, "H78": -0.06, "Ni81": 1.14, "mean of all atoms": 0.04}, "moments_muB": {"cell": 2.0, "Ni81": 1.23}, "gap_eV": {"r²SCAN+rVV10": 0.67, "HSE06-D3(BJ)": 1.55}, "dipole_e_Å": 0.16}}, "vibrations": {"method": "r²SCAN+rVV10, harmonic, with imaginary wavenumbers written as negative", "moving_atoms": "C10H10Ni", "zero_point_energy_less_the_reactants_eV": 0.01, "wavenumbers_per_cm": [3235, 3235, 3224, 3224, 3219, 3218, 3209, 3209, 3197, 3196, 1448, 1447, 1447, 1446, 1364, 1363, 1354, 1353, 1275, 1275, 1135, 1135, 1072, 1068, 1064, 1062, 1022, 1020, 1018, 1018, 892, 889, 881, 877, 858, 857, 850, 850, 797, 795, 792, 778, 772, 769, 618, 617, 606, 606, 360, 269, 268, 255, 183, 180, 129, 126, 69, 68, 47, 37, 35, 23, 22]}, "positions_Å": "Si49 3.23 4.92 14.94; Si54 -0.51 8.67 14.94; H73 2.85 5.30 16.33; H78 -0.14 8.29 16.33; Ni81 1.36 6.80 18.84; C82 2.64 8.07 17.65; C83 1.82 8.88 18.48; C84 2.13 8.56 19.83; C85 3.13 7.56 19.83; C86 3.45 7.26 18.48; H87 2.63 8.06 16.57; H88 1.09 9.60 18.15; H89 1.66 9.00 20.71; H90 3.57 7.09 20.70; H91 4.16 6.52 18.15; C92 -0.41 6.04 19.83; C93 0.59 5.03 19.84; C94 0.89 4.71 18.49; C95 0.08 5.52 17.65; C96 -0.73 6.34 18.48; H97 -0.84 6.51 20.70; H98 1.05 4.60 20.71; H99 1.63 3.99 18.15; H100 0.09 5.52 16.57; H101 -1.44 7.08 18.15"}, "reactions": [{"sort": "exchange of its C₅H₅ with the face's Si–H", "equation": "Si–H* + NiCp₂ → Si–Ni(C₅H₅)* + CpH", "reacting_bonds": {"where_the_path's_search_began": "at a SiH bonded to three Si, with that group's own hydrogen", "bonds_to_form": ["H73–C86", "Ni81–Si49"], "bonds_to_break": ["Si49–H73"], "bonds_free_to_break_or_stay": ["Ni81–C82", "Ni81–C83", "Ni81–C84", "Ni81–C85", "Ni81–C86"]}, "outcome": "Three saddles were found on the path.", "doubts": ["Some of these results are doubtful; see the notes after them."], "values": [{"quantity": "barrier, from the bound molecule to the highest saddle", "eV": {"r²SCAN+rVV10": 0.78, "HSE06-D3(BJ)": 1.2, "optB88-vdW": 0.68, "rev-vdW-DF2": 0.71}, "agreement": "The slab's 4 methods with dispersion span 0.52 eV, or 67% of r²SCAN+rVV10's value."}, {"quantity": "energy of the highest saddle, from the reactants apart", "eV": {"r²SCAN+rVV10": 0.29, "HSE06-D3(BJ)": 0.6, "optB88-vdW": 0.04, "rev-vdW-DF2": 0.23}, "agreement": "The slab's 4 methods with dispersion agree on the sign, and span 0.56 eV, or 193% of r²SCAN+rVV10's value."}, {"quantity": "reaction energy with all the products on the surface, from the reactants apart", "eV": {"r²SCAN+rVV10": 0.01, "HSE06-D3(BJ)": 0.33, "optB88-vdW": -0.48, "rev-vdW-DF2": -0.36}, "agreement": "The slab's 4 methods with dispersion disagree on the sign, and span 0.81 eV."}, {"quantity": "reaction energy with the by-product in the gas, from the reactants apart", "eV": {"r²SCAN+rVV10": -0.03, "HSE06-D3(BJ)": 0.3, "optB88-vdW": -0.42, "rev-vdW-DF2": -0.45}, "agreement": "The slab's 4 methods with dispersion disagree on the sign, and span 0.75 eV."}], "notes": ["optB88-vdW's values are less sure, since the program warned of saddle 2 (changed spin).", "rev-vdW-DF2's values are less sure, since the program warned of saddle 2 (changed spin)."], "states": [{"state": "the path's start", "is": "a minimum", "energy_eV": -0.45, "lengths_Å": {"H73–C86": 3.03, "Ni81–Si49": 4.63, "Si49–H73": 1.49, "Ni81–C82": 2.17, "Ni81–C83": 2.17, "Ni81–C84": 2.17, "Ni81–C85": 2.17, "Ni81–C86": 2.17}, "bonded_neighbours_Å": {"Si49": "H73 1.49, Si48 2.35, Si41 2.36, Si52 2.41", "H73": "Si49 1.49", "Ni81": "10 C at 2.17 to 2.17", "C82": "H87 1.08, C83 1.42, C86 1.42, Ni81 2.17", "C83": "H88 1.08, C84 1.42, C82 1.42, Ni81 2.17", "C84": "H89 1.08, C85 1.42, C83 1.42, Ni81 2.17", "C85": "H90 1.08, C84 1.42, C86 1.42, Ni81 2.17", "C86": "H91 1.08, C85 1.42, C82 1.42, Ni81 2.17"}, "loewdin_charges_e": {"Si49": 0.14, "H73": -0.06, "Ni81": 1.14, "C82": -0.24, "C83": -0.23, "C84": -0.23, "C85": -0.23, "C86": -0.23, "mean of all atoms": 0.04}, "moments_muB": {"cell": 2.0, "Ni81": 1.23}, "gap_eV": {"r²SCAN+rVV10": 0.68, "HSE06-D3(BJ)": 1.56}, "dipole_e_Å": 0.16}, {"state": "saddle 1", "is": "a saddle", "energy_eV": 0.27, "lengths_Å": {"H73–C86": 2.75, "Ni81–Si49": 3.68, "Si49–H73": 1.5, "Ni81–C82": 2.08, "Ni81–C83": 2.72, "Ni81–C84": 3.05, "Ni81–C85": 2.71, "Ni81–C86": 2.07}, "angles_deg": {"Si49–H73–C86": 125, "Ni81–C86–H73": 53, "H73–Si49–Ni81": 13, "C82–Ni81–Si49": 79, "C83–Ni81–Si49": 110, "C84–Ni81–Si49": 123, "C85–Ni81–Si49": 108, "C86–Ni81–Si49": 78}, "imaginary_wavenumber_per_cm": 137, "bonded_neighbours_Å": {"Si49": "H73 1.50, Si48 2.36, Si41 2.36, Si52 2.40", "H73": "Si49 1.50", "Ni81": "C86 2.07, C82 2.08, C95 2.12, C94 2.13, C96 2.14, C93 2.14, C92 2.14", "C82": "H87 1.08, C83 1.43, C86 1.44, Ni81 2.08", "C83": "H88 1.08, C84 1.40, C82 1.43", "C84": "H89 1.08, C85 1.40, C83 1.40", "C85": "H90 1.08, C84 1.40, C86 1.43", "C86": "H91 1.08, C85 1.43, C82 1.44, Ni81 2.07"}, "loewdin_charges_e": {"Si49": 0.14, "H73": -0.1, "Ni81": 1.08, "C82": -0.31, "C83": -0.16, "C84": -0.2, "C85": -0.16, "C86": -0.31, "mean of all atoms": 0.04}, "moments_muB": {"cell": 2.0, "Ni81": 1.22, "C83": 0.18, "C85": 0.18}, "gap_eV": {"r²SCAN+rVV10": 1.19, "HSE06-D3(BJ)": 1.92}, "dipole_e_Å": 0.14}, {"state": "intermediate 1", "is": "a minimum", "energy_eV": 0.17, "lengths_Å": {"H73–C86": 2.73, "Ni81–Si49": 3.16, "Si49–H73": 1.54, "Ni81–C82": 2.09, "Ni81–C83": 2.91, "Ni81–C84": 3.29, "Ni81–C85": 2.88, "Ni81–C86": 2.07}, "other_bonds_since_the_reactants": "H73–Ni81 formed"}, {"state": "saddle 2", "is": "a saddle", "energy_eV": 0.25, "lengths_Å": {"H73–C86": 2.76, "Ni81–Si49": 2.8, "Si49–H73": 1.57, "Ni81–C82": 2.17, "Ni81–C83": 3.03, "Ni81–C84": 3.39, "Ni81–C85": 2.92, "Ni81–C86": 2.04}, "angles_deg": {"Si49–H73–C86": 103, "Ni81–C86–H73": 36, "H73–Si49–Ni81": 29, "C82–Ni81–Si49": 93, "C83–Ni81–Si49": 118, "C84–Ni81–Si49": 129, "C85–Ni81–Si49": 116, "C86–Ni81–Si49": 90}, "imaginary_wavenumber_per_cm": 85, "bonded_neighbours_Å": {"Si49": "H73 1.57, Si41 2.37, Si48 2.37, Si52 2.39, Ni81 2.80", "H73": "Si49 1.57, Ni81 1.62", "Ni81": "H73 1.62, C86 2.04, C93 2.14, C96 2.14, C92 2.15, C95 2.16, C94 2.16, C82 2.17, Si49 2.80", "C82": "H87 1.08, C83 1.42, C86 1.44, Ni81 2.17", "C83": "H88 1.08, C84 1.41, C82 1.42", "C84": "H89 1.08, C85 1.39, C83 1.41", "C85": "H90 1.08, C84 1.39, C86 1.45", "C86": "H91 1.09, C82 1.44, C85 1.45, Ni81 2.04"}, "loewdin_charges_e": {"Si49": 0.11, "H73": -0.11, "Ni81": 1.04, "C82": -0.27, "C83": -0.14, "C84": -0.19, "C85": -0.14, "C86": -0.31, "mean of all atoms": 0.04}, "moments_muB": {"cell": 2.0, "Ni81": 1.08, "C83": 0.2, "C85": 0.19}, "gap_eV": {"r²SCAN+rVV10": 0.97, "HSE06-D3(BJ)": 1.67}, "dipole_e_Å": 0.09}, {"state": "intermediate 2", "is": "a minimum", "energy_eV": -0.14, "lengths_Å": {"H73–C86": 2.43, "Ni81–Si49": 2.25, "Si49–H73": 1.92, "Ni81–C82": 2.81, "Ni81–C83": 3.68, "Ni81–C84": 3.68, "Ni81–C85": 2.83, "Ni81–C86": 2.0}, "other_bonds_since_the_reactants": "H73–Ni81 formed"}, {"state": "saddle 3", "is": "a saddle", "energy_eV": 0.29, "lengths_Å": {"H73–C86": 1.54, "Ni81–Si49": 2.26, "Si49–H73": 2.47, "Ni81–C82": 2.99, "Ni81–C83": 3.63, "Ni81–C84": 3.41, "Ni81–C85": 2.51, "Ni81–C86": 2.05}, "angles_deg": {"Si49–H73–C86": 101, "Ni81–C86–H73": 44, "H73–Si49–Ni81": 35, "C82–Ni81–Si49": 119, "C83–Ni81–Si49": 128, "C84–Ni81–Si49": 117, "C85–Ni81–Si49": 97, "C86–Ni81–Si49": 94}, "imaginary_wavenumber_per_cm": 639, "bonded_neighbours_Å": {"Si49": "Ni81 2.26, Si48 2.39, Si41 2.39, Si52 2.41", "H73": "Ni81 1.44", "Ni81": "H73 1.44, C86 2.05, C92 2.06, C93 2.09, C96 2.14, C95 2.14, C94 2.16, Si49 2.26", "C82": "H87 1.08, C83 1.36, C86 1.48", "C83": "H88 1.08, C82 1.36, C84 1.44", "C84": "H89 1.08, C85 1.36, C83 1.44", "C85": "H90 1.08, C84 1.36, C86 1.49", "C86": "H91 1.09, C82 1.48, C85 1.49, Ni81 2.05"}, "loewdin_charges_e": {"Si49": -0.02, "H73": 0.04, "Ni81": 0.88, "C82": -0.18, "C83": -0.14, "C84": -0.18, "C85": -0.17, "C86": -0.24, "mean of all atoms": 0.04}, "gap_eV": {"r²SCAN+rVV10": 1.56, "HSE06-D3(BJ)": 2.08}, "dipole_e_Å": 0.36}, {"state": "the path's end", "is": "a minimum", "energy_eV": 0.01, "lengths_Å": {"H73–C86": 1.18, "Ni81–Si49": 2.26, "Si49–H73": 2.94, "Ni81–C82": 3.29, "Ni81–C83": 3.55, "Ni81–C84": 2.99, "Ni81–C85": 2.09, "Ni81–C86": 2.31}, "bonded_neighbours_Å": {"Si49": "Ni81 2.26, Si41 2.40, Si48 2.40, Si52 2.42", "H73": "C86 1.18, Ni81 1.75", "Ni81": "H73 1.75, C93 2.07, C92 2.07, C85 2.09, C94 2.16, C95 2.16, C96 2.18, C86 2.31, Si49 2.26", "C82": "H87 1.08, C83 1.37, C86 1.46", "C83": "H88 1.08, C82 1.37, C84 1.42", "C84": "H89 1.08, C85 1.40, C83 1.42", "C85": "H90 1.08, C84 1.40, C86 1.51, Ni81 2.09", "C86": "H91 1.09, H73 1.18, C82 1.46, C85 1.51, Ni81 2.31"}, "loewdin_charges_e": {"Si49": -0.06, "H73": 0.15, "Ni81": 0.87, "C82": -0.16, "C83": -0.14, "C84": -0.14, "C85": -0.26, "C86": -0.24, "mean of all atoms": 0.04}, "gap_eV": {"r²SCAN+rVV10": 1.19, "HSE06-D3(BJ)": 1.92}, "dipole_e_Å": 0.43, "other_bonds_since_the_reactants": "H73–Ni81 formed"}, {"state": "the surface after the step", "is": "a minimum", "lengths_Å": {"Ni81–Si49": 2.28}, "bonded_neighbours_Å": {"Si49": "Ni81 2.28, Si48 2.30, Si41 2.33, Si52 2.37", "Ni81": "C92 2.08, C93 2.10, C96 2.11, C94 2.11, C95 2.16, Si48 2.25, Si49 2.28, Si56 2.33"}, "loewdin_charges_e": {"Si49": 0.02, "Ni81": 0.76, "mean of all atoms": 0.04}, "gap_eV": {"r²SCAN+rVV10": 1.29, "HSE06-D3(BJ)": 1.7}, "band_edges_from_the_vacuum_eV": {"r²SCAN+rVV10": {"highest_filled": -4.57, "lowest_empty": -3.28}, "HSE06-D3(BJ)": {"highest_filled": -4.8, "lowest_empty": -3.09}}, "dipole_e_Å": 0.28, "other_bonds_since_the_reactants": "Si48–Ni81 and Si56–Ni81 formed"}, {"state": "the leaving gas", "is": "a molecule of C₅H₆", "lengths_Å": {"H73–C86": 1.1}, "bonded_neighbours_Å": {"H73": "C86 1.10", "C82": "H87 1.08, C83 1.35, C86 1.50", "C83": "H88 1.08, C82 1.35, C84 1.46", "C84": "H89 1.08, C85 1.35, C83 1.46", "C85": "H90 1.08, C84 1.35, C86 1.50", "C86": "H91 1.10, H73 1.10, C82 1.50, C85 1.50"}, "loewdin_charges_e": {"H73": 0.23, "C82": -0.14, "C83": -0.14, "C84": -0.14, "C85": -0.14, "C86": -0.28, "mean of all atoms": 0.04}, "homo_lumo_gap_eV": {"r²SCAN+rVV10": 4.15, "HSE06-D3(BJ)": 5.0}}], "vibrations_at_its_top": {"method": "r²SCAN+rVV10, harmonic, with imaginary wavenumbers written as negative", "moving_atoms": "C10H11NiSi", "zero_point_energy_less_the_reactants_eV": 0.02, "wavenumbers_per_cm": [3249, 3242, 3234, 3223, 3217, 3216, 3209, 3192, 3179, 3024, 2178, 1564, 1463, 1457, 1440, 1402, 1371, 1362, 1300, 1276, 1231, 1140, 1136, 1119, 1103, 1074, 1068, 1043, 1039, 1003, 1001, 956, 930, 919, 913, 887, 861, 853, 845, 825, 816, 810, 800, 761, 712, 668, 606, 600, 584, 526, 395, 386, 340, 336, 317, 308, 296, 232, 168, 148, 141, 107, 96, 87, 77, 59, 44, 30, -651]}, "positions_Å": {"saddle 3": "Si41 4.14 6.67 13.78; Si48 1.49 4.02 13.78; Si49 3.30 4.86 15.10; Si52 4.99 3.16 14.87; H73 1.56 4.95 16.86; Ni81 2.89 5.27 17.29; C82 0.32 6.59 18.04; C83 0.63 7.72 18.73; C84 1.75 8.38 18.10; C85 2.14 7.65 17.01; C86 1.26 6.45 16.91; H87 -0.49 5.90 18.25; H88 0.12 8.08 19.61; H89 2.21 9.29 18.44; H90 2.89 7.91 16.29; H91 0.80 6.30 15.93; C92 4.81 4.85 17.93; C93 3.93 3.75 18.26; C94 2.97 4.22 19.17; C95 3.22 5.61 19.38; C96 4.38 5.99 18.65; H97 5.67 4.80 17.28; H98 4.01 2.74 17.88; H99 2.15 3.66 19.58; H100 2.60 6.28 19.95; H101 4.81 6.97 18.61", "the surface after the step": "Si41 4.16 6.75 13.78; Si48 1.41 4.08 13.66; Si49 3.29 4.81 14.75; Si52 4.99 3.18 14.90; Ni81 1.43 4.18 15.91; C92 2.36 4.87 17.63; C93 1.47 3.83 17.97; C94 0.16 4.24 17.59; C95 0.23 5.56 17.06; C96 1.59 5.94 17.05; H97 3.42 4.89 17.82; H98 1.73 2.88 18.42; H99 -0.75 3.67 17.72; H100 -0.60 6.14 16.70; H101 1.98 6.89 16.72"}, "notes_on_the_results": {"doubts": ["The total spin changes between saddle 2 and intermediate 2. The crossing between the spin states wasn't calculated, and may lie higher or slow the step.", "The single point of saddle 2, whose energy is the one used, lies 0.20 eV below the run that made its structure, so the two are probably in different electronic states.", "The program warned of the electronic state or energy of saddle 2 (changed spin)."]}}, {"sort": "a reaction in which the face's Si–Si bond parts", "equation": "NiCp₂ → NiC₁₀H₁₀*, with new covalent bonds", "reacting_bonds": {"where_the_path's_search_began": "as in a pose that reacted while it was relaxed", "bonds_to_form": ["C83–Si49", "C82–Si52"], "bonds_to_break": ["Si49–Si52"]}, "outcome": "One saddle was found on the path.", "doubts": ["Some of these results are doubtful; see the notes after them."], "values": [{"quantity": "barrier, from the bound molecule to the highest saddle", "eV": {"r²SCAN+rVV10": 1.75, "HSE06-D3(BJ)": 2.03, "optB88-vdW": 1.5, "rev-vdW-DF2": 1.43}, "agreement": "The slab's 4 methods with dispersion span 0.60 eV, or 34% of r²SCAN+rVV10's value."}, {"quantity": "energy of the highest saddle, from the reactants apart", "eV": {"r²SCAN+rVV10": 1.26, "HSE06-D3(BJ)": 1.43, "optB88-vdW": 0.85, "rev-vdW-DF2": 0.95}, "agreement": "The slab's 4 methods with dispersion agree on the sign, and span 0.58 eV, or 46% of r²SCAN+rVV10's value."}, {"quantity": "reaction energy with all the products on the surface, from the reactants apart", "eV": {"r²SCAN+rVV10": -0.82, "HSE06-D3(BJ)": -0.52, "optB88-vdW": -1.18, "rev-vdW-DF2": -1.09}, "agreement": "The slab's 4 methods with dispersion agree on the sign, and span 0.66 eV, or 80% of r²SCAN+rVV10's value."}], "notes": ["Where two minima follow each other on the path, the saddle between them wasn't located. They can differ in conformation or in bonding."], "states": [{"state": "the saddle", "is": "a saddle", "energy_eV": 1.26, "lengths_Å": {"C83–Si49": 2.1, "C82–Si52": 3.36, "Si49–Si52": 3.14}, "angles_deg": {"Si52–Si49–C83": 87, "Si49–Si52–C82": 58}, "imaginary_wavenumber_per_cm": 149, "bonded_neighbours_Å": {"Si49": "H73 1.52, C83 2.10, Si48 2.34, Si41 2.37", "Si52": "H76 1.49, Si44 2.33, Si43 2.34", "C82": "H87 1.08, C86 1.40, C83 1.47, Ni81 2.18", "C83": "H88 1.09, C82 1.47, C84 1.48, Si49 2.10"}, "loewdin_charges_e": {"Si49": 0.26, "Si52": 0.1, "C82": -0.21, "C83": -0.28, "mean of all atoms": 0.04}, "moments_muB": {"cell": 2.0, "Ni81": 0.92, "Si52": 0.37}, "gap_eV": {"r²SCAN+rVV10": 0.43, "HSE06-D3(BJ)": 0.94}, "dipole_e_Å": 0.44}, {"state": "the path's end", "is": "a minimum", "energy_eV": -0.82, "lengths_Å": {"C83–Si49": 1.92, "C82–Si52": 1.92, "Si49–Si52": 3.77}, "bonded_neighbours_Å": {"Si49": "H73 1.50, C83 1.92, Si48 2.35, Si41 2.35", "Si52": "H76 1.50, C82 1.92, Si43 2.35, Si44 2.35", "C82": "H87 1.10, C86 1.52, C83 1.56, Si52 1.92", "C83": "H88 1.10, C84 1.52, C82 1.56, Si49 1.92"}, "loewdin_charges_e": {"Si49": 0.41, "Si52": 0.41, "C82": -0.33, "C83": -0.33, "mean of all atoms": 0.04}, "gap_eV": {"r²SCAN+rVV10": 1.37, "HSE06-D3(BJ)": 2.14}, "dipole_e_Å": 0.19, "other_bonds_since_the_reactants": "Ni81–C82 and Ni81–C83 parted"}], "notes_on_the_results": {"doubts": ["The total spin changes between the saddle and the path's end. The crossing between the spin states wasn't calculated, and may lie higher or slow the step.", "The program warned of the electronic state or energy of the saddle (changed orbitals)."]}}], "other_sorts_that_were_searched": [{"sort": "scission of its Ni–C₅H₅ bond", "equation": "NiCp₂ → Ni(C₅H₅)* + C₅H₅*", "outcome": "In DFT its product fell back, with no barrier."}], "rates": {"about": "Rates are by transition-state theory, from each named method's energies on r²SCAN+rVV10's structures, with a value for each temperature. The spread is the range of the methods' logarithms. rev-vdW-DF2 and optB88-vdW are close kin, so their agreement shows little. Gases are ideal, with their translation, rigid rotation, symmetry number and spin. Calculated vibrations are r²SCAN+rVV10's harmonic ones, of the whole molecule and of the surface's light atoms that it engages. A small imaginary one counts as real, and any under 50 cm⁻¹ is raised to that. Estimated vibrations come from a rule of ours, which turns a gas's rigid motions into soft vibrations and is fitted to calculated ones, so their prefactors are only typical ones. On 919 calculated states, most of them outside that fit, it misses the free energy's thermal part by 12% on average (about 13-fold in a rate at 280 °C), and by far more with bulky ligands, so it's shifted to match a like calculated state where there is one. Every site is taken to cover 0.2 nm², to match the calculated one, to ignore its neighbours and to trap each molecule that strikes it while it's empty. Desorption follows from that by detailed balance. “At once” marks a constant over kT/h, about 10¹³ s⁻¹, where this theory fails and no spread is given. A reaction's rate is how fast an unreacted site is converted for good, if that were its only reaction. A product can fall back until its by-product leaves, or until a further step uses it up, which is assumed to take a second. Only the time that a site spends unreacted is counted, so a rate can exceed that step's. The rate includes the wait for a molecule, so it can't exceed the collisions, and methods that all reach that limit may still differ on the barrier. Tunnelling, other conformers and a weakly bound molecule's free gliding are left out, so the spread isn't the whole error. These are single steps on an ideal face, and not rates of growth.", "celsius": [150, 250, 350, 450], "gas_pressure_Pa": 10, "log10_collisions_with_a_site_per_second": [4.3, 4.2, 4.2, 4.2], "the_whole_molecule": {"vibrations": "calculated", "entropy_of_adsorption_J_per_mol_K_at_250_C_and_1_bar": -154, "desorption": {"log10_prefactor_per_second_at_250_C": 16.1, "arrhenius_activation_energy_eV_at_250_C": {"r²SCAN+rVV10": 0.39, "rev-vdW-DF2": 0.37, "optB88-vdW": 0.54, "HSE06-D3(BJ)": 0.49}, "log10_rate_constant_per_second": {"r²SCAN+rVV10": [11.4, 12.3, 12.9, "at once"], "rev-vdW-DF2": [11.6, 12.5, 13.0, "at once"], "optB88-vdW": [9.6, 10.9, 11.7, 12.2], "HSE06-D3(BJ)": [10.2, 11.3, 12.1, 12.6], "spread": [2.0, 1.6, 1.3, null]}}, "log10_share_of_sites_taken_if_it_did_not_react": {"r²SCAN+rVV10": [-7.2, -8.1, -8.7, -9.2], "rev-vdW-DF2": [-7.3, -8.2, -8.8, -9.2], "optB88-vdW": [-5.3, -6.6, -7.5, -8.1], "HSE06-D3(BJ)": [-5.9, -7.1, -7.9, -8.4], "spread": [2.0, 1.6, 1.3, 1.1]}}, "reactions": [{"equation": "Si–H* + NiCp₂ → Si–Ni(C₅H₅)* + CpH", "vibrations": "calculated", "over_its_transition_state_from_the_bound_molecule": {"log10_prefactor_per_second_at_250_C": 11.3, "arrhenius_activation_energy_eV_at_250_C": {"r²SCAN+rVV10": 0.78, "rev-vdW-DF2": 0.72, "optB88-vdW": 0.69, "HSE06-D3(BJ)": 1.2}, "log10_rate_constant_per_second": {"r²SCAN+rVV10": [2.0, 3.7, 5.0, 5.8], "rev-vdW-DF2": [2.7, 4.4, 5.5, 6.3], "optB88-vdW": [3.1, 4.7, 5.7, 6.5], "HSE06-D3(BJ)": [-3.0, -0.3, 1.6, 2.9], "spread": [6.1, 5.0, 4.1, 3.6]}}, "log10_reverse_rate_constant_per_second": {"r²SCAN+rVV10": [10.1, 10.7, 11.0, 11.3], "rev-vdW-DF2": [6.3, 7.6, 8.5, 9.1], "optB88-vdW": [7.3, 8.4, 9.1, 9.7], "HSE06-D3(BJ)": [10.1, 10.7, 11.1, 11.4], "spread": [3.8, 3.1, 2.6, 2.3]}, "log10_chance_that_a_colliding_molecule_reacts_before_it_leaves": {"r²SCAN+rVV10": [-9.5, -8.6, -8.0, -7.5], "rev-vdW-DF2": [-8.8, -8.1, -7.5, -7.1], "optB88-vdW": [-6.5, -6.2, -5.9, -5.7], "HSE06-D3(BJ)": [-13.2, -11.6, -10.5, -9.7], "spread": [6.7, 5.4, 4.6, 4.0]}, "log10_rate_per_site_per_second_if_it_were_the_only_reaction": {"r²SCAN+rVV10": [-5.2, -4.4, -3.8, -3.3], "rev-vdW-DF2": [-4.6, -3.9, -3.3, -3.0], "optB88-vdW": [-2.2, -1.9, -1.7, -1.6], "HSE06-D3(BJ)": [-9.0, -7.4, -6.3, -5.5], "spread": [6.8, 5.5, 4.6, 3.9]}}, {"equation": "NiCp₂ → NiC₁₀H₁₀*, with new covalent bonds", "vibrations": "calculated and estimated", "over_its_transition_state_from_the_bound_molecule": {"log10_prefactor_per_second_at_250_C": 11.8, "log10_rate_constant_per_second": {"r²SCAN+rVV10": [-9.8, -5.6, -2.8, -0.8], "rev-vdW-DF2": [-5.9, -2.6, -0.3, 1.4], "optB88-vdW": [-6.7, -3.2, -0.8, 0.9], "HSE06-D3(BJ)": [-13.1, -8.3, -5.1, -2.8], "spread": [7.2, 5.7, 4.8, 4.2]}}, "log10_rate_per_site_per_second_if_it_were_the_only_reaction": {"r²SCAN+rVV10": [-16.9, -13.8, -11.6, -10.0], "rev-vdW-DF2": [-13.2, -10.8, -9.1, -7.9], "optB88-vdW": [-12.1, -9.8, -8.3, -7.2], "HSE06-D3(BJ)": [-19.0, -15.4, -13.0, -11.4], "spread": [6.9, 5.6, 4.7, 4.2]}}]}, "run_times": ["placing of the adsorbate's starts, by geometry alone: 4 s on 4 vCPUs (AMD EPYC).", "relaxations with a learned potential, and not DFT, 2 runs (101 atoms): 1 to 40 s each on one shared H100.", "anneals by molecular dynamics, and relaxations with a learned potential, and not DFT, 3 runs (90 to 101 atoms): 32 to 37 s each on one shared H100.", "search for poses with the learned potential PET-MAD-S 1.6.0 and D3 (101 atoms): 1,246 s on 16 vCPUs (AMD EPYC).", "r²SCAN+rVV10 relaxation, with the learned potential PET-MAD choosing the steps, 14 runs (80 to 101 atoms): 30 to 711 s each on 16 vCPUs (AMD EPYC, Intel Xeon).", "r²SCAN+rVV10 single point, with a search for lower electronic states, 31 runs (80 to 101 atoms): 46 to 770 s each on 16 vCPUs (AMD EPYC, Intel Xeon).", "r²SCAN+rVV10 relaxation of a molecule in the DFT code, with the learned potential PET-MAD choosing the steps (21 atoms): 54 s on 16 vCPUs (AMD EPYC).", "r²SCAN+rVV10 single point of a molecule in the DFT code, with a search for lower electronic states (21 atoms): 29 s on 16 vCPUs (AMD EPYC).", "search for the step's paths with the learned potential PET-MAD and D3(BJ), 2 runs (101 atoms): 5,669 to 6,679 s each on 16 vCPUs (AMD EPYC, Intel Xeon).", "first guesses at the step's saddles with the learned potential PET-MAD and D3(BJ), 2 runs (101 atoms): 253 to 475 s each on 16 vCPUs (AMD EPYC, Intel Xeon).", "searches for saddles and their ends with a learned potential, and not DFT, 6 runs (101 atoms): 12 to 486 s each on one shared H100.", "turning groups about their bonds, with no energies, 2 runs: 3 s each on 4 vCPUs (AMD EPYC, Intel Xeon).", "checks of the proposed structures with the learned potential PET-MAD and D3(BJ), 2 runs (101 atoms): 144 to 866 s each on 8 vCPUs (Intel Xeon).", "r²SCAN+rVV10 search for saddles and their ends in the DFT code, with the learned potential PET-MAD choosing the steps, 4 runs (101 atoms): 1,919 to 27,402 s each on 32 vCPUs (AMD EPYC, Intel Xeon).", "r²SCAN+rVV10 search for saddles and their ends in the DFT code, with the learned potential PET-MAD choosing the steps, 6 runs (101 atoms): 2,424 to 5,546 s each on 16 vCPUs (AMD EPYC, Intel Xeon).", "r²SCAN+rVV10 relaxation of a molecule in the DFT code, with the learned potential PET-MAD choosing the steps (11 atoms): 22 s on 8 vCPUs (AMD EPYC).", "r²SCAN+rVV10 single point of a molecule in the DFT code, with a search for lower electronic states (11 atoms): 31 s on 8 vCPUs (AMD EPYC).", "rev-vdW-DF2 single point of a molecule in the DFT code, with a search for lower electronic states (21 atoms): 25 s on 16 vCPUs (AMD EPYC).", "optB88-vdW single point of a molecule in the DFT code, with a search for lower electronic states (21 atoms): 25 s on 16 vCPUs (AMD EPYC).", "HSE06-D3(BJ) single point of a molecule in the DFT code, with a search for lower electronic states (21 atoms): 99 s on 16 vCPUs (Intel Xeon).", "rev-vdW-DF2 single point of a molecule in the DFT code, with a search for lower electronic states (11 atoms): 20 s on 8 vCPUs (AMD EPYC).", "optB88-vdW single point of a molecule in the DFT code, with a search for lower electronic states (11 atoms): 19 s on 8 vCPUs (AMD EPYC).", "HSE06-D3(BJ) single point of a molecule in the DFT code, with a search for lower electronic states (11 atoms): 23 s on 8 vCPUs (AMD EPYC).", "rev-vdW-DF2 single point, with a search for lower electronic states, 2 runs (80 to 101 atoms): 31 to 135 s each on 16 vCPUs (AMD EPYC, Intel Xeon).", "optB88-vdW single point, with a search for lower electronic states, 2 runs (80 to 101 atoms): 44 to 126 s each on 16 vCPUs (AMD EPYC, Intel Xeon).", "HSE06-D3(BJ) single point, with a search for lower electronic states (80 atoms): 17 s on one H200.", "rev-vdW-DF2 single points on 6 structures in the DFT code, with a search for lower electronic states (101 atoms): 717 s on 16 vCPUs (AMD EPYC).", "optB88-vdW single points on 6 structures in the DFT code, with a search for lower electronic states (101 atoms): 630 s on 16 vCPUs (AMD EPYC).", "HSE06-D3(BJ) single points on 6 structures in the DFT code, with a search for lower electronic states (101 atoms): 4,047 s on 16 vCPUs (AMD EPYC).", "rev-vdW-DF2 single points on 3 structures in the DFT code, with a search for lower electronic states (101 atoms): 384 s on 16 vCPUs (AMD EPYC).", "optB88-vdW single points on 3 structures in the DFT code, with a search for lower electronic states (101 atoms): 479 s on 16 vCPUs (Intel Xeon).", "HSE06-D3(BJ) single points on 3 structures in the DFT code, with a search for lower electronic states (101 atoms): 1,305 s on 16 vCPUs (AMD EPYC).", "r²SCAN+rVV10 force constants by finite differences in the DFT code, 11 runs (21 to 101 atoms): 235 to 2,746 s each on 16 vCPUs (AMD EPYC, Intel Xeon).", "HSE06-D3(BJ) single point, with a search for lower electronic states (101 atoms): 299 s on 16 vCPUs (AMD EPYC).", "r²SCAN+rVV10 force constants by finite differences in the DFT code (11 atoms): 226 s on 8 vCPUs (AMD EPYC)."]}